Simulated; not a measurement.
{"formula": "K2LiMnP2", "space_group": "Ibam", "property": "magnetic ground state among collinear orders", "method": {"name": "r²SCAN", "program": "dft", "known_error": "On metals of V to Ni other than oxides and halides in our tests, it told rightly whether a magnet has a net moment or is an antiferromagnet in 82 of 96, made strong magnets' net moments 14% too large on average, and gave moments to 13 of 22 that have no magnetic order. Its competing phases and elements may have used any of our builds. Put on one zero, their energies agreed within 0.13 meV per atom in nine of ten, but about one magnetic run in fifty ended in another state."}, "notes": ["The moments are spins alone, and a site's is that within a sphere whose radius is about 0.4 of its atom's shortest bond.", "The polarisation is averaged over about 0.1 eV.", "r²SCAN can give a metal moments that are too large, or that the real one lacks, and can choose the wrong order."], "caution": "Some of these results are doubtful; see the notes after them.", "values": {"magnetic_order": "ferromagnetic", "kind_of_order_is_decided_in_this_method": false, "net_moment_μB_per_formula_unit": 4.0, "magnetisation_T": 0.33, "site_moments_μB": {"Mn": 3.7, "P": -0.08}, "spin_polarisation_at_fermi_level_percent": 100, "whole_band_gap_of_the_insulating_spin_eV": 1.51, "list_of_orders": [{"order": "parallel spins", "energy_meV_per_magnetic_atom": 0}, {"order": "spins opposed in none of the Mn–Mn pairs at 3.10 Å, none at 6.24 Å and half at 7.86 Å", "energy_meV_per_magnetic_atom": 2.6}, {"order": "spins opposed in none of the Mn–Mn pairs at 3.10 Å, none at 6.24 Å and all at 7.86 Å", "energy_meV_per_magnetic_atom": 4.9}, {"order": "spins opposed in half of the Mn–Mn pairs at 3.10 Å, all at 6.24 Å and half at 7.86 Å", "energy_meV_per_magnetic_atom": 27}, {"order": "spins opposed in all of the Mn–Mn pairs at 3.10 Å, none at 6.24 Å and all at 7.86 Å", "energy_meV_per_magnetic_atom": 58}]}, "structure": {"cell": {"a": 6.237, "b": 14.422, "c": 6.19}, "sites": [["K", "8j", 0.2279, 0.1739, 0], ["Li", "4a", 0, 0, 0.25], ["Mn", "4b", 0.5, 0, 0.25], ["P", "8j", 0.2244, 0.4148, 0]], "relaxed_in": "r²SCAN", "starting_structure": "a calculated one, made by putting other elements into a structure from the Materials Project or the Crystallography Open Database and relaxing it with the learned potential PET-OMat"}, "ground_state": {"method": "r²SCAN", "program": "dft", "energy_above_hull_meV_per_atom": 24}, "notes_on_the_results": {"notes": ["By their coarse meshes of k-points, the list's energies can be several meV off.", "The magnetic order is undecided, since the lowest states are too close to rank with confidence. One of them has opposed spins and no net moment, and the values are for another.", "This is the lowest state found from nine collinear starts. The list's distances and energies, per Mn, are from rougher runs with fewer k-points, on the structure relaxed from parallel spins. With the two compared states relaxed and with the full k-points, the best other state of short period (spins opposed in none of the pairs at 3.10 Å, none at 6.24 Å and all at 7.86 Å) lies 5.6 meV per Mn higher. An order that turns over less often, as with two layers up and two down, or unevenly, as with one spin in four, lies closer to parallel spins, at +3.3 meV per Mn with the full k-points, but isn't counted as the best other state. The list leaves out further states, from +53 up.", "It is a half-metal, with its gap in the minority spin."]}}